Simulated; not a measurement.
{"formula": "Sr8CaP6", "space_group": "R-3", "property": "spin–orbit splittings at the band edges", "method": {"name": "r²SCAN with spin–orbit coupling", "program": "dft", "known_error": "In our tests on 11 semiconductors with no atom heavier than tellurium, r²SCAN's split-off energies were typically 5% under the measured ones (in Carrier and Wei, arXiv:cond-mat/0403409), while its gaps are usually too narrow, and its spin splittings have had only one test against measurement (Sakano et al., arXiv:1205.3005)."}, "notes": ["The bands, and so the gap, were made self-consistent with spin–orbit coupling, with no atom moved.", "The crystal has an inversion, which with time reversal keeps every level twofold, so no band's spins are split.", "Coordinates of k are in the reciprocal axes of the conventional cell."], "caution": "The crystal's structure or ground state is in some doubt; see the notes after the results.", "values": {"r²SCAN_gap_without_the_coupling_eV": 0.92, "r²SCAN_gap_with_the_coupling_eV": 0.92, "valence_top_at": "Γ", "conduction_bottom_at": "near k = (0, 0, 1)", "valence_spin_splitting_meV": 0, "valence_spin_splitting_coefficient_α_eV_Å": 0, "conduction_spin_splitting_meV": 0, "conduction_spin_splitting_coefficient_α_eV_Å": 0}, "structure": {"cell": {"a": 8.812, "c": 19.887}, "sites": [["Sr", "6c", 0, 0, 0.3335], ["Sr", "18f", 0.0004, 0.3334, 0.8959], ["Ca", "3a", 0, 0, 0], ["P", "18f", 0.0004, 0.3302, 0.0717]], "relaxed_in": "r²SCAN+rVV10", "starting_structure": "a calculated one from the Alexandria database"}, "ground_state": {"method": "r²SCAN+rVV10", "program": "dft", "energy_above_hull_meV_per_atom": 37, "magnetic_order": "none"}, "notes_on_the_results": {"notes": ["Without the coupling, neither edge is a threefold level that lies clear of the other bands, so no split-off energy is given.", "The remaining notes are on the crystal's structure and ground state.", "At its size, the gap in r²SCAN+rVV10 is typically 20 to 40% too narrow, by our tests, and can be under half the real one."]}, "run_times": {"this_property": ["r²SCAN single point, 2 runs (15 atoms): 8 s (3×3×3 k-mesh) and 21 s (98 k-points) on 4 vCPUs (AMD EPYC).", "r²SCAN single point with band energies (15 atoms, 3×3×3 k-mesh, bands at 44 k-points): 10 s on 16 vCPUs (AMD EPYC).", "r²SCAN single point with band energies, 3 runs (15 atoms, 3×3×3 k-mesh): from 12 s to 16 s (both of those: bands at 15 k-points) on 4 vCPUs (AMD EPYC), summing to 41 s.", "r²SCAN+SOC single point with band energies (15 atoms, 3×3×3 k-mesh, with a search for the band edges over many further k-points): 12 s on 16 vCPUs (AMD EPYC).", "Together these used 11 vCPU-minutes."]}}